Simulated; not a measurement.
{"formula": "Ba4TiSn3Si12O36", "space_group": "P312", "property": "electric field gradients and quadrupole couplings", "method": {"name": "r²SCAN", "program": "dft", "known_error": "In our tests on 74 crystals, 83 quadrupole couplings of various elements lay typically 10% from the measured ones, and within 25% four times in five, though small ones can be far off."}, "notes": ["The gradients are for atoms at rest. Vzz is the tensor's principal value of largest size. A coupling is the size of eQVzz/h, for the isotope's tabulated quadrupole moment Q (Stone, IAEA, INDC(NDS)-0833, 2021). A site's number counts its element's sites in the structure's order.", "Spin–orbit coupling is left out, which can move the gradients at and beside Sn. In our tests it moved some heavy elements' by next to nothing, and Bi's in Bi₂Se₃ by over half.", "The remaining notes are on the crystal's structure and ground state.", "In a wide-gap oxide of Ti, V, Nb, Ta, Mo or W, the gap in r²SCAN is typically 0 to 15% below the measured edge of absorption, by our tests."], "structure": {"cell": {"a": 6.728, "c": 19.732}, "sites": [["Ba", "1a", 0, 0, 0], ["Ba", "1b", 0, 0, 0.5], ["Ba", "2g", 0, 0, 0.2483], ["Ti", "1c", "1/3", "2/3", 0], ["Sn", "1d", "1/3", "2/3", 0.5], ["Sn", "2h", "1/3", "2/3", 0.2488], ["Si", "6l", 0.4491, 0.0478, 0.1224], ["Si", "6l", 0.4469, 0.0498, 0.6257], ["O", "6l", 0.0848, 0.4112, 0.1914], ["O", "6l", 0.0874, 0.4095, 0.5575], ["O", "6l", 0.088, 0.4088, 0.6937], ["O", "6l", 0.0986, 0.4217, 0.0558], ["O", "6l", 0.4167, 0.1389, 0.3742], ["O", "6l", 0.4156, 0.1412, 0.8788]], "relaxed_in": "r²SCAN", "starting_structure": "a calculated one from the Materials Project"}, "values": {"sites": {"Ba1": {"Vzz_1e21_V_per_m2": 15.1, "asymmetry": 0.0, "isotope": "137Ba", "quadrupole_coupling_size_MHz": 86.1, "highest_NQR_line_MHz": 43.0}, "Ba2": {"Vzz_1e21_V_per_m2": 15.6, "asymmetry": 0.0, "isotope": "137Ba", "quadrupole_coupling_size_MHz": 89.1, "highest_NQR_line_MHz": 44.5}, "Ba3": {"Vzz_1e21_V_per_m2": 15.6, "asymmetry": 0.0, "isotope": "137Ba", "quadrupole_coupling_size_MHz": 89.0, "highest_NQR_line_MHz": 44.5}, "Ti": {"Vzz_1e21_V_per_m2": -0.022, "asymmetry": 0.0, "Vzz_axis": "along c", "isotope": "49Ti", "quadrupole_coupling_size_MHz": 0.131, "highest_NQR_line_MHz": 0.028}, "Sn1": {"Vzz_1e21_V_per_m2": -1.07, "asymmetry": 0.0}, "Sn2": {"Vzz_1e21_V_per_m2": -1.06, "asymmetry": 0.0}, "Si1": {"Vzz_1e21_V_per_m2": 2.82, "asymmetry": 0.51}, "Si2": {"Vzz_1e21_V_per_m2": 2.69, "asymmetry": 0.54}, "O1": {"Vzz_1e21_V_per_m2": 7.34, "asymmetry": 0.63, "isotope": "17O", "quadrupole_coupling_size_MHz": 4.55, "highest_NQR_line_MHz": 1.28}, "O2": {"Vzz_1e21_V_per_m2": 7.42, "asymmetry": 0.64, "isotope": "17O", "quadrupole_coupling_size_MHz": 4.59, "highest_NQR_line_MHz": 1.29}, "O3": {"Vzz_1e21_V_per_m2": 7.4, "asymmetry": 0.65, "isotope": "17O", "quadrupole_coupling_size_MHz": 4.58, "highest_NQR_line_MHz": 1.28}, "O4": {"Vzz_1e21_V_per_m2": 5.18, "asymmetry": 0.49, "isotope": "17O", "quadrupole_coupling_size_MHz": 3.21, "highest_NQR_line_MHz": 0.923}, "O5": {"Vzz_1e21_V_per_m2": 7.97, "asymmetry": 0.4, "isotope": "17O", "quadrupole_coupling_size_MHz": 4.93, "highest_NQR_line_MHz": 1.44}, "O6": {"Vzz_1e21_V_per_m2": 7.91, "asymmetry": 0.39, "isotope": "17O", "quadrupole_coupling_size_MHz": 4.9, "highest_NQR_line_MHz": 1.43}}}, "ground_state": {"method": "r²SCAN", "program": "dft", "energy_above_hull_meV_per_atom": 0, "magnetic_order": "none"}, "run_times": {"this_property": ["r²SCAN single point with electric field gradients (56 atoms, 75 k-points): 35 s on 16 vCPUs (AMD EPYC)."]}}